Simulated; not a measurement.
{"formula": "Sc4AsP2Se", "space_group": "P2/m", "property": "Bader charges", "method": {"name": "r²SCAN, with Bader's analysis of the density", "program": "our DFT code", "known_error": "In our tests on over 100 crystals, our DFT code's and VASP's mean charges of an element differed by 0.01 e in the median, and by about 0.3 e at most, in perchlorates, where our DFT code's match a calculation with all the electrons."}, "notes": ["A Bader charge is not an oxidation state: in a salt it's usually smaller, and in an alloy it also counts how the atoms share the space.", "Our own script averages the atoms' charges, and gives any maximum of the density on a bond between two like atoms of a non-metal or metalloid to those atoms.", "Electrons between the atoms, as in an electride, count as an atom's unless the density has a maximum there."], "values": {"mean_charges_e": {"Sc": 1.69, "As": -1.7, "P": -1.83, "Se": -1.4}, "mean_basin_volumes_Å3": {"Sc": 10.8, "As": 29.5, "P": 27.6, "Se": 28.5}}, "structure": {"cell": {"a": 6.594, "b": 3.804, "c": 6.614, "beta": 109.34}, "sites": [["Sc", "2m", 0.2399, 0, 0.7342], ["Sc", "2n", 0.2496, 0.5, 0.2611], ["As", "1a", 0, 0, 0], ["P", "1f", 0, 0.5, 0.5], ["P", "1g", 0.5, 0, 0.5], ["Se", "1e", 0.5, 0.5, 0]], "relaxed_in": "r²SCAN", "starting_structure": "a calculated one from the Alexandria database"}, "ground_state": {"method": "r²SCAN", "program": "our DFT code", "energy_above_hull_meV_per_atom": 5, "magnetic_order": "none"}, "run_times": {"this_property": ["Our DFT code, r²SCAN single point with Bader charges (8 atoms, 616 k-points): 12 s on 16 vCPUs (AMD EPYC)."]}}